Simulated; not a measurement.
{"formula": "TiOS", "space_group": "P2_1/m", "property": "orbital make-up of the electronic states", "method": {"name": "r²SCAN+rVV10, with Löwdin's projections of the states", "program": "our DFT code", "known_error": "In our tests on 61 crystals, our DFT code and VASP agreed within 0.05 eV on a centre and 1 point on a share nine times in ten, but another choice of orbitals often changes a share by 10 to 60% of itself, and typically moves a centre by 0.1 eV, or by 0.3 for an early metal's d and 0.7 for a metal's p."}, "notes": ["Our DFT code projects the states on free atoms' orbitals, made orthogonal by Löwdin's method, and our own script averages over energy, so counts and shares are approximate.", "A shell's centre is the mean energy of the middle 80% of its filled states, over all its element's atoms, and its marks are the means around their 10% and 90% points. Its count includes its share of the bonds, so a formally empty shell has one too.", "What a shell has below the lowest energy that is counted, as in the 2s bands of N, O and F, is left out, so its count can be short.", "Energies are from the valence-band top, and states are counted down to −12 eV. A shell may have gaps between its marks, so its centre is a mean and needn't be a level. Weight in a distant band can pull a mark far out, and the centre too.", "The shares of the highest filled and the lowest empty state are means over any states that are degenerate with them. Those within 0.3 eV can differ, since a flatter band nearby can outweigh that state.", "The rest of the states lies in shells that aren't named, such as most elements' outer s, or in no orbital, as between the atoms. Most metals' empty p shells aren't projected on, so their neighbours' counts and shares take in part of that weight."], "caution": "The crystal's structure or ground state is in some doubt; see the notes after the results.", "structure": {"cell": {"a": 5.49, "b": 3.214, "c": 5.987, "beta": 110.87}, "sites": [["Ti", "2e", 0.2351, 0.25, 0.0095], ["O", "2e", 0.8459, 0.25, 0.8512], ["S", "2e", 0.6808, 0.25, 0.2657]], "relaxed_in": "r²SCAN+rVV10", "starting_structure": "a calculated one from the Alexandria database"}, "values": {"filled_shells": {"Ti 3d": {"electrons_per_atom": 2.1, "centre_eV": -3.97, "lower_mark_eV": -5.9, "upper_mark_eV": -1.5}, "O 2p": {"electrons_per_atom": 4.8, "centre_eV": -4.74, "lower_mark_eV": -5.9, "upper_mark_eV": -2.4}, "S 3p": {"electrons_per_atom": 4.5, "centre_eV": -2.43, "lower_mark_eV": -4.4, "upper_mark_eV": -1.2}}, "shares_within_0.3_eV_of_the_valence_band_top_percent": {"S 3p": 66, "Ti 3d": 21, "O 2p": 11, "the rest": 1}, "shares_within_0.3_eV_of_the_conduction_band_bottom_percent": {"Ti 3d": 84, "S 3p": 8, "O 2p": 5, "the rest": 3}, "shares_of_the_highest_filled_state_percent": {"S 3p": 70, "Ti 3d": 16, "O 2p": 13, "the rest": 1}, "shares_of_the_lowest_empty_state_percent": {"Ti 3d": 83, "S 3p": 9, "O 2p": 4, "the rest": 4}}, "ground_state": {"method": "r²SCAN+rVV10", "program": "our DFT code", "energy_above_hull_meV_per_atom": 101, "magnetic_order": "none"}, "notes_on_the_results": {"notes": ["The remaining notes are on the crystal's structure and ground state.", "Another structure of this formula, one built by analogy with a form of HfOS, in space group P2_13, lies 20 meV per atom below the crystal.", "At its size, the gap in r²SCAN+rVV10 is typically 20 to 40% too narrow, by our tests, and can be under half the real one."]}, "run_times": {"this_property": ["Our DFT code, r²SCAN+rVV10 single point with density of states (6 atoms, 324 k-points, 1,870-point k-mesh for the density of states): 13 s on 16 vCPUs (AMD EPYC)."]}}